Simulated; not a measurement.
{"formula": "TiCu3Zn", "space_group": "Cmcm", "property": "relaxed structure and formation energy", "method": {"name": "r²SCAN", "program": "dft", "known_error": "On alloys and other crystals with few anions or none in our tests, it missed measured formation enthalpies by 0.05 eV per atom and volumes by 1.5% on average. Its competing phases and elements may have used any of our builds. Put on one zero, their energies agreed within 0.13 meV per atom in nine of ten, but about one magnetic run in fifty ended in another state."}, "notes": ["A learned potential took the relaxation's first steps, and DFT finished it. No distortion of lower symmetry was looked for, except any that an order of spins or orbitals brings, so the crystal may be unstable against one.", "The hull is built from a list of measured and predicted phases of these elements, in the same method. Most of those were relaxed by a learned potential and then loosely by DFT, which in a few left the potential's cell as it was.", "In our tests the cohesive energies of 22 transition metals missed by 0.4 eV per atom on average, and a compound carries its elements' errors in proportion.", "The states at the Fermi level are averaged over about 0.1 eV.", "A label such as Cu1 counts that element's sites, in the structure's order.", "The formation energy is relative to ω-Ti (lower in r²SCAN than its usual form), fcc Cu and hcp Zn.", "Our list of phases has no other structure of this formula, so none was compared."], "values": {"formation_energy_eV_per_atom": -0.13, "energy_above_hull_meV_per_atom": 22, "cohesive_energy_eV_per_atom": 3.7, "band_gap_eV": 0.0, "states_at_fermi_level_per_eV_per_atom": 0.28, "unenhanced_sommerfeld_coefficient_mJ_per_K2_per_mol_of_atoms": 0.67, "density_g_per_cm3": 7.91, "volume_Å3_per_atom": 12.76, "magnetic_order": "none", "dimensions_of_bonding": 3, "is_polar": false, "nearest_neighbours_Å": {"Cu–Cu": 2.47, "Ti–Cu": 2.55, "Cu–Zn": 2.56}, "neighbours": {"Ti": "9 Cu at 2.55 to 2.69 Å and 5 Zn (1 at 2.84 and 4 at 3.04 Å)", "Cu1": "5 Cu (2 at 2.47, 2 at 2.49 and 1 at 2.87 Å), 2 Ti at 2.58 Å and 3 Zn (2 at 2.59 and 1 at 2.65 Å)", "Cu2": "4 Zn (2 at 2.56 and 2 at 2.58 Å), 4 Ti (2 at 2.57 and 2 at 2.59 Å) and 2 Cu at 2.79 and 2.87 Å", "Cu3": "5 Cu (2 at 2.49, 2 at 2.52 and 1 at 2.79 Å), 3 Ti (2 at 2.55 and 1 at 2.69 Å) and 2 Zn at 2.56 Å", "Zn": "9 Cu at 2.56 to 2.65 Å and 5 Ti (1 at 2.84 and 4 at 3.04 Å)"}, "lowest_mixture_of_other_formulas": [{"formula": "TiCu2Zn", "space_group": "Fm-3m", "share_of_atoms": 0.8, "formation_energy_eV_per_atom": -0.19, "structure_is_from": "the Materials Project"}, {"formula": "Cu", "share_of_atoms": 0.2}], "energy_above_that_mixture_meV_per_atom": 22}, "structure": {"cell": {"a": 4.294, "b": 13.828, "c": 4.298}, "sites": [["Ti", "4c", 0, 0.1467, 0.25], ["Cu", "4c", 0, 0.5438, 0.25], ["Cu", "4c", 0, 0.751, 0.25], ["Cu", "4c", 0, 0.9524, 0.25], ["Zn", "4c", 0, 0.3519, 0.25]], "relaxed_in": "r²SCAN", "before_relaxation": {"source": "a calculated one from the Alexandria database", "space_group": "Cmcm", "cell": {"a": 4.363, "b": 13.895, "c": 4.368}, "sites": [["Ti", "4c", 0, 0.1467, 0.25], ["Cu", "4c", 0, 0.5445, 0.25], ["Cu", "4c", 0, 0.7504, 0.25], ["Cu", "4c", 0, 0.9526, 0.25], ["Zn", "4c", 0, 0.3518, 0.25]]}}, "notes_on_the_results": {"notes": ["The relaxed crystal is itself among the listed phases, one from Alexandria.", "No lower state came from starting with parallel or opposed spins.", "Its electrons could fill whole bands, but these overlap the next by at least 1.81 eV."]}, "run_times": {"relaxation_and_ground_state": ["The learned potential PET-MAD, first guess at the structure, which DFT may not use (10 atoms): 11 s on 4 vCPUs (AMD EPYC).", "r²SCAN single point, 12 runs: from 10 s (10 atoms, 64 k-points, spin-polarised) to 99 s (20 atoms, 144 k-points, spin-polarised, light settings) on 4 vCPUs, summing to 6.6 min.", "r²SCAN relaxation (10 atoms, 288 k-points, 4 steps): 34 s on 4 vCPUs (Intel Xeon Platinum 8488C).", "r²SCAN single point with band energies (10 atoms, 324 k-points, bands at 301 k-points): 48 s on 4 vCPUs (Intel Xeon 6975P-C).", "Together these used 33 vCPU-minutes."]}}